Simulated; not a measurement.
{"formula": "Ba7AgAu4", "space_group": "Cm", "property": "orbital make-up of the electronic states", "method": {"name": "r²SCAN, with Löwdin's projections of the states", "program": "our DFT code", "known_error": "In our tests on 61 crystals, our DFT code and VASP agreed within 0.05 eV on a centre and 1 point on a share nine times in ten, but another choice of orbitals often changes a share by 10 to 60% of itself, and typically moves a centre by 0.1 eV, or by 0.3 for an early metal's d and 0.7 for a metal's p."}, "notes": ["Our DFT code projects the states on free atoms' orbitals, made orthogonal by Löwdin's method, and our own script averages over energy, so counts and shares are approximate.", "A shell's centre is the mean energy of the middle 80% of its filled states, over all its element's atoms, and its marks are the means around their 10% and 90% points. Its count includes its share of the bonds, so a formally empty shell has one too.", "Energies are from the Fermi level, and states are counted down to −12 eV, or −17 for Ba 5p. A shell may have gaps between its marks, so its centre is a mean and needn't be a level. Weight in a distant band can pull a mark far out, and the centre too.", "Densities of states are of both spins, and are converged to about 5%, except beside narrow peaks and in dips. Those at the Fermi level are averaged over about 0.1 eV, so beside a steep edge they take in its tail.", "The rest of the states lies in shells that aren't named, such as most elements' outer s, or in no orbital, as between the atoms. Most metals' empty p shells aren't projected on, so their neighbours' counts and shares take in part of that weight.", "The empty d shell of Ba is projected on for the shares, and not for the counts.", "The d shell of Ba is wide enough to take in part of the neighbours' states, so its weight at the Fermi level can be too high.", "These states are calculated without spin–orbit coupling, which would split Au 5d and Ba 5p."], "values": {"filled_shells": {"Ba 5p": {"electrons_per_atom": 6.0, "centre_eV": -14.48, "lower_mark_eV": -14.7, "upper_mark_eV": -14.3}, "Ag 4d": {"electrons_per_atom": 9.9, "centre_eV": -5.15, "lower_mark_eV": -5.2, "upper_mark_eV": -5.0}, "Au 5d": {"electrons_per_atom": 9.9, "centre_eV": -4.69, "lower_mark_eV": -4.9, "upper_mark_eV": -4.5}}, "states_at_the_fermi_level_per_eV_per_atom": 0.68, "mean_states_per_eV_per_atom_in_ranges_from_the_fermi_level": {"−1.5 to 0 eV": 0.5, "−0.3 to 0 eV": 0.68, "0 to 0.3 eV": 0.77, "0 to 1.5 eV": 1.3}, "shares_at_the_fermi_level_percent": {"Ba 5d": 64, "Au 5d": 1, "the rest": 35}, "states_at_the_fermi_level_per_eV_per_atom_of_its_element": {"Ba 5d": 0.74, "Ag 4d": 0.018, "Au 5d": 0.022}}, "structure": {"cell": {"a": 15.637, "b": 4.597, "c": 14.186, "beta": 104.04}, "sites": [["Ba", "2a", 0, 0, 0], ["Ba", "2a", 0.083, 0, 0.572], ["Ba", "2a", 0.2949, 0, 0.4301], ["Ba", "2a", 0.3878, 0, 0.736], ["Ba", "2a", 0.5415, 0, 0.2796], ["Ba", "2a", 0.6957, 0, 0.8349], ["Ba", "2a", 0.7782, 0, 0.1387], ["Ag", "2a", 0.9225, 0, 0.3621], ["Au", "2a", 0.0416, 0, 0.7859], ["Au", "2a", 0.1579, 0, 0.2081], ["Au", "2a", 0.3399, 0, 0.9694], ["Au", "2a", 0.7428, 0, 0.6035]], "relaxed_in": "r²SCAN", "starting_structure": "a calculated one from the Alexandria database"}, "ground_state": {"method": "r²SCAN", "program": "our DFT code", "energy_above_hull_meV_per_atom": 33, "magnetic_order": "none"}, "notes_on_the_results": {"notes": ["Within 1.5 eV of the Fermi level the density of states, per eV and atom and averaged over about 0.1 eV, is highest (1.63) at +1.25 eV. Unaveraged, it is under 0.002, as in a gap or a very light band, from about −2.33 to −1.43 eV."]}, "run_times": {"this_property": ["Our DFT code, r²SCAN single point with density of states, 2 runs (12 atoms, 192 k-points, 1,125-point k-mesh for the density of states): 3.5 to 3.6 min each on 16 vCPUs (AMD EPYC).", "Of these, the runs added for the analysis of the shells (methods run: r²SCAN) used 57 vCPU-minutes.", "Of these, the runs added for the analysis of the Fermi level (methods run: r²SCAN) used 56 vCPU-minutes.", "A calculation may also rest on runs that weren't added for it."]}}